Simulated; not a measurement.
{"material": "monolayer WSSe (Se side down) on IrO₂(110)", "family": "contacts to monolayer semiconductors", "design": {"channel": "Se-down-WSSe", "contact": "IrO2", "face": null}, "system": "monolayer WSSe (Se side down) on IrO₂(110)", "channel": "WSSe (Se side down)", "contact": "IrO₂", "contact_structure": "rutile", "contact_face": "(110)", "method": "One unstrained sheet on a slab of the contact, relaxed in r²SCAN+rVV10 by our DFT code, with 0.1 eV of Gaussian smearing, from a structure that the learned potential PET-MAD had chosen and relaxed. The free sheet's HSE06 band edges, with spin–orbit shifts from r²SCAN in VASP, are placed by the electrostatic potential at the sheet's innermost atoms. The values are the cells' weighted mean.", "check_against_measurements": {"summary": "Against published spectra of 18 monolayers on clean conductors (such as those of Bruix et al.), hole barriers were 0.20 eV off (root mean square, and 0.64 at worst), and the change from one channel to another 0.13 eV off, while three monolayer transistors' electron barriers (Xing et al. and Liu et al.) were 0.16 to 0.63 eV under the calculated ones. The change from one contact to another is much less sure: in those spectra it was 0.23 eV off, no better than predicting no change (0.20), and in devices, mostly of thicker flakes that were calculated as one sheet, it was 0.34 eV off against 0.42, a gain that rests on one laboratory's series, with only 5 of 14 large calculated changes measured at half their size or more. One more measured contact gave no result, as its relaxation didn't settle. A later comparison, with one spectrum each of MoSSe, WSSe, PtTe₂, phosphorene, arsenene and PbI₂ (such as that of Sakano et al.), was worse: their hole barriers were 0.38 eV off (0.73 for phosphorene), and a change of channel 0.41 eV, against 0.73 for predicting none. Beyond those, only the dichalcogenides of Mo and W, PtSe₂, InSe and GaSe were compared. The other properties, the metallic compounds and most of the other contacts weren't.", "properties": {"electron barrier": {"bar": "missed, with an error of 0.23 eV in a change of contact in spectra, against 0.20 for predicting no change, though it met the bar in devices and, over all the spectra, for a change of channel", "least_change_taken_as_resolved": "0.45 eV"}, "hole barrier": {"bar": "missed, with an error of 0.23 eV in a change of contact in spectra, against 0.20 for predicting no change, though it met the bar in devices and, over all the spectra, for a change of channel", "least_change_taken_as_resolved": "0.45 eV"}}, "failed": {"a barrier's change between two contacts, against spectra": "an error in a change of 0.23 eV, against a bar of 0.40 and 0.20 for predicting no change, though it beat that against devices"}}, "limits": "This is an ideal, clean and static contact to an undoped sheet, unlike a metal that is evaporated straight onto one. The free sheet's edges are moved rigidly, which leaves out the contact's screening of the gap and the mixing of their states. Barriers read from transistors can be far lower. Only pure Fe, Co and Ni have spin, and no charge density wave is looked for, though a contact's free top layer can relax into one. The sheet can shift one thin slab's work function by up to about 0.3 eV.", "notes": ["its edges are moved with the potential at its middle, so once carriers enter a band that lies on one side, the barriers can be off by about 0.3 eV"], "definitions": "The electron barrier is the sheet's conduction edge less the Fermi level, and the hole barrier the Fermi level less its valence edge. The spacing is between the two facing planes of atoms. The work of separation parts the two without letting either relax.", "free_sheet": {"structure": "Janus 2H", "lattice_A": [3.233, 3.233], "ionisation_energy_eV": 5.216, "electron_affinity_eV": 3.286}, "values": {"electron_barrier_eV": 1.865, "hole_barrier_eV": 0.065, "work_function_of_slab_underside_eV": 6.057, "vacuum_level_change_on_adding_sheet_eV": -0.191, "rigid_work_of_separation_J_per_m2": 0.627, "spacing_between_outer_planes_A": 2.168}, "cells": [{"contact_thickness": "9 planes", "contact_strains": [0.0448, -0.0246], "area_A2": 81.47, "weight": 0.5, "values": {"electron_barrier_eV": 1.858, "hole_barrier_eV": 0.072, "work_function_of_slab_underside_eV": 6.059, "vacuum_level_change_on_adding_sheet_eV": -0.199, "rigid_work_of_separation_J_per_m2": 0.624, "spacing_between_outer_planes_A": 2.171}, "largest_force_eV_per_A": 0.018, "structure_from_learned_potential": {"cell_A": [[3.233, 0.0, 0.0], [-1.616, 25.199, 0.0], [0.0, 0.0, 28.304]], "symbols": ["W", "S", "Se", "W", "S", "Se", "W", "S", "Se", "W", "S", "Se", "W", "S", "Se", "W", "S", "Se", "W", "S", "Se", "W", "S", "Se", "W", "S", "Se", "O", "O", "O", "O", "O", "O", "O", "O", "O", "O", "O", "O", "Ir", "Ir", "Ir", "Ir", "Ir", "Ir", "Ir", "Ir", "O", "O", "O", "O", "O", "O", "O", "O", "O", "O", "O", "O", "O", "O", "O", "O", "Ir", "Ir", "Ir", "Ir", "Ir", "Ir", "Ir", "Ir", "O", "O", "O", "O", "O", "O", "O", "O", "O", "O", "O", "O", "O", "O", "O", "O", "Ir", "Ir", "Ir", "Ir", "Ir", "Ir", "Ir", "Ir", "O", "O", "O", "O"], "positions_A": [[0.012, 23.507, 19.606], [-0.01, 25.351, 21.173], [-0.009, 25.411, 17.977], [1.599, 26.319, 19.668], [1.578, 28.154, 21.223], [1.577, 28.2, 17.973], [-0.045, 29.105, 19.701], [-0.058, 30.946, 21.273], [-0.066, 31.002, 18.062], [1.554, 31.902, 19.762], [1.566, 33.758, 21.304], [1.563, 33.777, 18.074], [-0.05, 34.702, 19.777], [-0.03, 36.582, 21.296], [-0.034, 36.554, 18.076], [1.593, 37.498, 19.756], [1.623, 39.389, 21.259], [1.63, 39.344, 18.044], [0.015, 40.308, 19.715], [0.028, 42.208, 21.198], [0.034, 42.136, 17.969], [1.649, 43.099, 19.645], [1.654, 44.988, 21.155], [1.665, 44.964, 17.957], [0.039, 45.917, 19.625], [0.017, 47.784, 21.14], [0.022, 47.774, 17.898], [-1.232, 18.894, 15.596], [-0.808, 12.604, 15.597], [-0.381, 6.28, 15.594], [0.002, -0.029, 15.594], [0.562, 16.938, 14.498], [0.987, 10.631, 14.523], [1.39, 4.327, 14.51], [0.161, 23.231, 14.491], [0.225, 20.858, 14.524], [0.631, 14.561, 14.514], [1.056, 8.25, 14.504], [1.455, 1.95, 14.518], [-1.022, 15.75, 14.409], [-0.592, 9.44, 14.411], [-0.192, 3.138, 14.422], [-1.425, 22.046, 14.422], [0.395, 18.899, 14.45], [0.81, 12.598, 14.457], [1.225, 6.288, 14.45], [1.618, -0.011, 14.446], [-1.212, 18.899, 13.221], [-0.808, 12.599, 13.221], [-0.404, 6.3, 13.221], [0.0, 0.0, 13.221], [-1.414, 22.049, 12.484], [-1.01, 15.749, 12.484], [-0.606, 9.45, 12.484], [-0.202, 3.15, 12.484], [0.327, 20.104, 11.277], [0.731, 13.804, 11.277], [1.135, 7.504, 11.277], [1.539, 1.205, 11.277], [0.077, 23.994, 11.277], [0.481, 17.694, 11.277], [0.886, 11.395, 11.277], [1.29, 5.095, 11.277], [-1.212, 18.899, 11.281], [-0.808, 12.599, 11.281], [-0.404, 6.3, 11.281], [0.0, 0.0, 11.281], [0.202, 22.049, 11.281], [0.606, 15.749, 11.281], [1.01, 9.45, 11.281], [1.414, 3.15, 11.281], [-1.414, 22.049, 10.065], [-1.01, 15.749, 10.065], [-0.606, 9.45, 10.065], [-0.202, 3.15, 10.065], [0.0, 0.0, 9.355], [-1.212, 18.899, 9.355], [-0.808, 12.599, 9.355], [-0.404, 6.3, 9.355], [0.125, 23.254, 8.04], [0.529, 16.954, 8.04], [0.933, 10.654, 8.04], [1.337, 4.354, 8.04], [1.492, 1.945, 8.04], [0.279, 20.844, 8.04], [0.684, 14.544, 8.04], [1.088, 8.245, 8.04], [-1.414, 22.049, 8.132], [-1.01, 15.749, 8.132], [-0.606, 9.45, 8.132], [-0.202, 3.15, 8.132], [1.616, 0.0, 8.132], [0.404, 18.899, 8.132], [0.808, 12.599, 8.132], [1.212, 6.3, 8.132], [0.0, 0.0, 7.0], [-1.212, 18.899, 7.0], [-0.808, 12.599, 7.0], [-0.404, 6.3, 7.0]]}, "structure_after_dft": {"cell_A": [[3.233, 0.0, 0.0], [-1.616, 25.199, 0.0], [0.0, 0.0, 28.304]], "symbols": ["W", "S", "Se", "W", "S", "Se", "W", "S", "Se", "W", "S", "Se", "W", "S", "Se", "W", "S", "Se", "W", "S", "Se", "W", "S", "Se", "W", "S", "Se", "O", "O", "O", "O", "O", "O", "O", "O", "O", "O", "O", "O", "Ir", "Ir", "Ir", "Ir", "Ir", "Ir", "Ir", "Ir", "O", "O", "O", "O", "O", "O", "O", "O", "O", "O", "O", "O", "O", "O", "O", "O", "Ir", "Ir", "Ir", "Ir", "Ir", "Ir", "Ir", "Ir", "O", "O", "O", "O", "O", "O", "O", "O", "O", "O", "O", "O", "O", "O", "O", "O", "Ir", "Ir", "Ir", "Ir", "Ir", "Ir", "Ir", "Ir", "O", "O", "O", "O"], "positions_A": [[0.009, 23.484, 19.296], [-0.029, 25.319, 20.892], [-0.029, 25.404, 17.716], [1.577, 26.298, 19.387], [1.534, 28.144, 20.918], [1.53, 28.193, 17.65], [-0.093, 29.094, 19.407], [-0.117, 30.886, 21.043], [-0.13, 31.029, 17.845], [1.494, 31.887, 19.555], [1.507, 33.722, 21.124], [1.498, 33.799, 17.877], [-0.107, 34.684, 19.614], [-0.078, 36.538, 21.168], [-0.084, 36.552, 17.946], [1.547, 37.482, 19.639], [1.594, 39.372, 21.151], [1.597, 39.331, 17.926], [-0.011, 40.284, 19.604], [0.02, 42.211, 21.046], [0.028, 42.067, 17.809], [1.643, 43.08, 19.476], [1.66, 44.992, 20.964], [1.675, 44.914, 17.766], [0.046, 45.889, 19.404], [0.016, 47.798, 20.846], [0.027, 47.688, 17.582], [-1.245, 18.875, 15.624], [-0.803, 12.608, 15.633], [-0.373, 6.32, 15.619], [-0.003, -0.032, 15.603], [0.553, 16.951, 14.513], [0.999, 10.642, 14.553], [1.395, 4.344, 14.557], [0.147, 23.25, 14.511], [0.214, 20.856, 14.561], [0.627, 14.56, 14.544], [1.072, 8.248, 14.518], [1.462, 1.941, 14.537], [-1.031, 15.76, 14.484], [-0.574, 9.44, 14.49], [-0.185, 3.14, 14.526], [-1.441, 22.061, 14.523], [0.389, 18.9, 14.48], [0.811, 12.602, 14.491], [1.227, 6.297, 14.478], [1.615, -0.008, 14.464], [-1.212, 18.899, 13.291], [-0.808, 12.599, 13.291], [-0.404, 6.3, 13.291], [0.0, 0.0, 13.291], [-1.414, 22.049, 12.568], [-1.01, 15.749, 12.568], [-0.606, 9.45, 12.568], [-0.202, 3.15, 12.568], [0.327, 20.104, 11.353], [0.731, 13.804, 11.353], [1.135, 7.504, 11.353], [1.539, 1.205, 11.353], [0.077, 23.994, 11.353], [0.481, 17.694, 11.353], [0.886, 11.395, 11.353], [1.29, 5.095, 11.353], [-1.212, 18.899, 11.356], [-0.808, 12.599, 11.356], [-0.404, 6.3, 11.356], [0.0, 0.0, 11.356], [0.202, 22.049, 11.356], [0.606, 15.749, 11.356], [1.01, 9.45, 11.356], [1.414, 3.15, 11.356], [-1.414, 22.049, 10.147], [-1.01, 15.749, 10.147], [-0.606, 9.45, 10.147], [-0.202, 3.15, 10.147], [0.0, 0.0, 9.415], [-1.212, 18.899, 9.415], [-0.808, 12.599, 9.415], [-0.404, 6.3, 9.415], [0.125, 23.254, 8.159], [0.529, 16.954, 8.159], [0.933, 10.654, 8.159], [1.337, 4.354, 8.159], [1.492, 1.945, 8.159], [0.279, 20.844, 8.159], [0.684, 14.544, 8.159], [1.088, 8.245, 8.159], [-1.414, 22.049, 8.224], [-1.01, 15.749, 8.224], [-0.606, 9.45, 8.224], [-0.202, 3.15, 8.224], [1.616, 0.0, 8.224], [0.404, 18.899, 8.224], [0.808, 12.599, 8.224], [1.212, 6.3, 8.224], [0.0, 0.0, 7.074], [-1.212, 18.899, 7.074], [-0.808, 12.599, 7.074], [-0.404, 6.3, 7.074]]}}, {"contact_thickness": "12 planes", "contact_strains": [0.0448, -0.0246], "area_A2": 81.47, "weight": 0.5, "values": {"electron_barrier_eV": 1.871, "hole_barrier_eV": 0.059, "work_function_of_slab_underside_eV": 6.056, "vacuum_level_change_on_adding_sheet_eV": -0.184, "rigid_work_of_separation_J_per_m2": 0.63, "spacing_between_outer_planes_A": 2.164}, "largest_force_eV_per_A": 0.02, "structure_from_learned_potential": {"cell_A": [[3.233, 0.0, 0.0], [-1.616, 25.199, 0.0], [0.0, 0.0, 31.465]], "symbols": ["W", "S", "Se", "W", "S", "Se", "W", "S", "Se", "W", "S", "Se", "W", "S", "Se", "W", "S", "Se", "W", "S", "Se", "W", "S", "Se", "W", "S", "Se", "O", "O", "O", "O", "O", "O", "O", "O", "O", "O", "O", "O", "Ir", "Ir", "Ir", "Ir", "Ir", "Ir", "Ir", "Ir", "O", "O", "O", "O", "O", "O", "O", "O", "O", "O", "O", "O", "O", "O", "O", "O", "Ir", "Ir", "Ir", "Ir", "Ir", "Ir", "Ir", "Ir", "O", "O", "O", "O", "O", "O", "O", "O", "O", "O", "O", "O", "O", "O", "O", "O", "Ir", "Ir", "Ir", "Ir", "Ir", "Ir", "Ir", "Ir", "O", "O", "O", "O", "O", "O", "O", "O", "Ir", "Ir", "Ir", "Ir", "Ir", "Ir", "Ir", "Ir", "O", "O", "O", "O", "O", "O", "O", "O", "O", "O", "O", "O"], "positions_A": [[0.006, 23.517, 22.77], [-0.015, 25.361, 24.336], [-0.013, 25.421, 21.14], [1.595, 26.329, 22.831], [1.575, 28.165, 24.386], [1.574, 28.21, 21.137], [-0.048, 29.115, 22.864], [-0.061, 30.957, 24.435], [-0.068, 31.012, 21.224], [1.552, 31.913, 22.923], [1.563, 33.77, 24.465], [1.56, 33.787, 21.234], [-0.052, 34.713, 22.937], [-0.034, 36.593, 24.456], [-0.038, 36.565, 21.237], [1.589, 37.509, 22.917], [1.618, 39.399, 24.42], [1.624, 39.356, 21.204], [0.009, 40.318, 22.876], [0.021, 42.219, 24.36], [0.027, 42.147, 21.13], [1.642, 43.11, 22.806], [1.647, 44.997, 24.317], [1.658, 44.975, 21.119], [0.032, 45.927, 22.788], [0.011, 47.793, 24.303], [0.016, 47.785, 21.062], [-1.233, 18.894, 18.756], [-0.807, 12.604, 18.757], [-0.381, 6.279, 18.755], [0.001, -0.029, 18.755], [0.562, 16.937, 17.653], [0.988, 10.631, 17.678], [1.39, 4.326, 17.664], [0.16, 23.23, 17.645], [0.225, 20.859, 17.68], [0.631, 14.561, 17.67], [1.057, 8.25, 17.66], [1.455, 1.95, 17.674], [-1.021, 15.75, 17.56], [-0.592, 9.439, 17.563], [-0.192, 3.138, 17.574], [-1.425, 22.046, 17.573], [0.395, 18.899, 17.61], [0.811, 12.597, 17.616], [1.225, 6.287, 17.61], [1.618, -0.011, 17.606], [-1.212, 18.899, 16.383], [-0.808, 12.599, 16.383], [-0.404, 6.3, 16.383], [0.0, 0.0, 16.383], [-1.414, 22.049, 15.633], [-1.01, 15.749, 15.633], [-0.606, 9.45, 15.633], [-0.202, 3.15, 15.633], [0.327, 20.104, 14.446], [0.731, 13.804, 14.446], [1.135, 7.504, 14.446], [1.539, 1.205, 14.446], [0.077, 23.994, 14.446], [0.481, 17.694, 14.446], [0.886, 11.395, 14.446], [1.29, 5.095, 14.446], [-1.212, 18.899, 14.446], [-0.808, 12.599, 14.446], [-0.404, 6.3, 14.446], [0.0, 0.0, 14.446], [0.202, 22.049, 14.446], [0.606, 15.749, 14.446], [1.01, 9.45, 14.446], [1.414, 3.15, 14.446], [-1.414, 22.049, 13.229], [-1.01, 15.749, 13.229], [-0.606, 9.45, 13.229], [-0.202, 3.15, 13.229], [0.0, 0.0, 12.491], [-1.212, 18.899, 12.491], [-0.808, 12.599, 12.491], [-0.404, 6.3, 12.491], [0.125, 23.254, 11.27], [0.529, 16.954, 11.27], [0.933, 10.654, 11.27], [1.337, 4.354, 11.27], [1.492, 1.945, 11.27], [0.279, 20.844, 11.27], [0.684, 14.544, 11.27], [1.088, 8.245, 11.27], [-1.414, 22.049, 11.275], [-1.01, 15.749, 11.275], [-0.606, 9.45, 11.275], [-0.202, 3.15, 11.275], [1.616, 0.0, 11.275], [0.404, 18.899, 11.275], [0.808, 12.599, 11.275], [1.212, 6.3, 11.275], [0.0, 0.0, 10.071], [-1.212, 18.899, 10.071], [-0.808, 12.599, 10.071], [-0.404, 6.3, 10.071], [-0.202, 3.15, 9.352], [-1.414, 22.049, 9.352], [-1.01, 15.749, 9.352], [-0.606, 9.45, 9.352], [0.0, 0.0, 8.133], [-1.212, 18.899, 8.133], [-0.808, 12.599, 8.133], [-0.404, 6.3, 8.133], [1.414, 3.15, 8.133], [0.202, 22.049, 8.133], [0.606, 15.749, 8.133], [1.01, 9.45, 8.133], [1.539, 1.205, 8.04], [0.327, 20.104, 8.04], [0.731, 13.804, 8.04], [1.135, 7.504, 8.04], [1.29, 5.095, 8.04], [0.077, 23.994, 8.04], [0.481, 17.694, 8.04], [0.886, 11.395, 8.04], [-0.202, 3.15, 7.0], [-1.414, 22.049, 7.0], [-1.01, 15.749, 7.0], [-0.606, 9.45, 7.0]]}, "structure_after_dft": {"cell_A": [[3.233, 0.0, 0.0], [-1.616, 25.199, 0.0], [0.0, 0.0, 31.465]], "symbols": ["W", "S", "Se", "W", "S", "Se", "W", "S", "Se", "W", "S", "Se", "W", "S", "Se", "W", "S", "Se", "W", "S", "Se", "W", "S", "Se", "W", "S", "Se", "O", "O", "O", "O", "O", "O", "O", "O", "O", "O", "O", "O", "Ir", "Ir", "Ir", "Ir", "Ir", "Ir", "Ir", "Ir", "O", "O", "O", "O", "O", "O", "O", "O", "O", "O", "O", "O", "O", "O", "O", "O", "Ir", "Ir", "Ir", "Ir", "Ir", "Ir", "Ir", "Ir", "O", "O", "O", "O", "O", "O", "O", "O", "O", "O", "O", "O", "O", "O", "O", "O", "Ir", "Ir", "Ir", "Ir", "Ir", "Ir", "Ir", "Ir", "O", "O", "O", "O", "O", "O", "O", "O", "Ir", "Ir", "Ir", "Ir", "Ir", "Ir", "Ir", "Ir", "O", "O", "O", "O", "O", "O", "O", "O", "O", "O", "O", "O"], "positions_A": [[0.005, 23.494, 22.424], [-0.033, 25.329, 24.019], [-0.033, 25.413, 20.843], [1.572, 26.308, 22.514], [1.528, 28.153, 24.043], [1.524, 28.202, 20.775], [-0.099, 29.104, 22.533], [-0.124, 30.894, 24.172], [-0.137, 31.04, 20.974], [1.486, 31.896, 22.685], [1.499, 33.73, 24.254], [1.49, 33.81, 21.007], [-0.115, 34.694, 22.746], [-0.085, 36.546, 24.302], [-0.092, 36.562, 21.08], [1.539, 37.49, 22.774], [1.588, 39.381, 24.286], [1.59, 39.34, 21.062], [-0.018, 40.293, 22.739], [0.015, 42.221, 24.179], [0.022, 42.076, 20.945], [1.638, 43.091, 22.61], [1.656, 45.003, 24.096], [1.671, 44.922, 20.898], [0.042, 45.898, 22.535], [0.011, 47.809, 23.975], [0.023, 47.695, 20.71], [-1.245, 18.877, 18.762], [-0.802, 12.614, 18.772], [-0.373, 6.321, 18.756], [-0.003, -0.03, 18.741], [0.554, 16.953, 17.648], [1.0, 10.644, 17.688], [1.395, 4.346, 17.691], [0.147, 23.252, 17.646], [0.214, 20.856, 17.695], [0.628, 14.561, 17.675], [1.072, 8.248, 17.651], [1.462, 1.942, 17.672], [-1.03, 15.761, 17.618], [-0.573, 9.441, 17.624], [-0.185, 3.142, 17.66], [-1.441, 22.062, 17.657], [0.389, 18.901, 17.616], [0.811, 12.604, 17.627], [1.227, 6.298, 17.613], [1.615, -0.007, 17.599], [-1.212, 18.899, 16.427], [-0.808, 12.599, 16.427], [-0.404, 6.3, 16.427], [0.0, 0.0, 16.427], [-1.414, 22.049, 15.702], [-1.01, 15.749, 15.702], [-0.606, 9.45, 15.702], [-0.202, 3.15, 15.702], [0.327, 20.104, 14.501], [0.731, 13.804, 14.501], [1.135, 7.504, 14.501], [1.539, 1.205, 14.501], [0.077, 23.994, 14.501], [0.481, 17.694, 14.501], [0.886, 11.395, 14.501], [1.29, 5.095, 14.501], [-1.212, 18.899, 14.5], [-0.808, 12.599, 14.5], [-0.404, 6.3, 14.5], [0.0, 0.0, 14.5], [0.202, 22.049, 14.5], [0.606, 15.749, 14.5], [1.01, 9.45, 14.5], [1.414, 3.15, 14.5], [-1.414, 22.049, 13.303], [-1.01, 15.749, 13.303], [-0.606, 9.45, 13.303], [-0.202, 3.15, 13.303], [0.0, 0.0, 12.544], [-1.212, 18.899, 12.544], [-0.808, 12.599, 12.544], [-0.404, 6.3, 12.544], [0.125, 23.254, 11.342], [0.529, 16.954, 11.342], [0.933, 10.654, 11.342], [1.337, 4.354, 11.342], [1.492, 1.945, 11.342], [0.279, 20.844, 11.342], [0.684, 14.544, 11.342], [1.088, 8.245, 11.342], [-1.414, 22.049, 11.346], [-1.01, 15.749, 11.346], [-0.606, 9.45, 11.346], [-0.202, 3.15, 11.346], [1.616, 0.0, 11.346], [0.404, 18.899, 11.346], [0.808, 12.599, 11.346], [1.212, 6.3, 11.346], [0.0, 0.0, 10.146], [-1.212, 18.899, 10.146], [-0.808, 12.599, 10.146], [-0.404, 6.3, 10.146], [-0.202, 3.15, 9.414], [-1.414, 22.049, 9.414], [-1.01, 15.749, 9.414], [-0.606, 9.45, 9.414], [0.0, 0.0, 8.222], [-1.212, 18.899, 8.222], [-0.808, 12.599, 8.222], [-0.404, 6.3, 8.222], [1.414, 3.15, 8.222], [0.202, 22.049, 8.222], [0.606, 15.749, 8.222], [1.01, 9.45, 8.222], [1.539, 1.205, 8.159], [0.327, 20.104, 8.159], [0.731, 13.804, 8.159], [1.135, 7.504, 8.159], [1.29, 5.095, 8.159], [0.077, 23.994, 8.159], [0.481, 17.694, 8.159], [0.886, 11.395, 8.159], [-0.202, 3.15, 7.071], [-1.414, 22.049, 7.071], [-1.01, 15.749, 7.071], [-0.606, 9.45, 7.071]]}}], "notes_on_the_results": {"notes": ["the sheet is polar, so its ionisation energy and affinity are those of the side that faces the contact; on the free sheet's far side the vacuum level differs from that side's by +0.71 eV, in r²SCAN"]}, "run_times": ["starting structure from the learned potential PET-MAD, 2 runs (99 to 123 atoms): 76 to 98 s each on 16 vCPUs (AMD EPYC).", "r²SCAN+rVV10 relaxation in our DFT code, 2 runs (99 to 123 atoms): 553 to 1,359 s each on 60 vCPUs (AMD EPYC).", "r²SCAN+rVV10 single point in our DFT code, 2 runs (99 to 123 atoms): 127 to 273 s each on 60 vCPUs (AMD EPYC).", "r²SCAN+rVV10 single points on the whole and its two parts in our DFT code, 2 runs (99 to 123 atoms): 310 to 320 s each on 60 vCPUs (AMD EPYC)."]}